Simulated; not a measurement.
{"formula": "SiC", "space_group": "R3m", "property": "point defect", "of": {"defect": "Al on Si's site", "site": ["Si", "3a", 0, 0, 0.4445]}, "method": {"name": "DD-RSH-CAM supercell at one k-point, with the atoms held where r²SCAN left them after a search in PBEsol, and corrected for its size", "program": "VASP 6.6.1, with our DFT code for the band gap and the permittivities, and pydefect 0.10.1 for the correction", "known_error": "Four deep acceptors' levels were 0.4 to 1.2 eV deeper than measured."}, "notes": ["Charges from +1 to −1 were calculated, in a supercell of 162 atoms whose images lie 9.2 Å apart. There, at one mean-value k-point, away from Γ, VASP relaxed ten defect structures with PBEsol, and then, with r²SCAN, the best at each charge that the defect held. A relaxation stops, often at its first step in the second functional, once it is predicted to gain under 4 meV more in the first or 8 meV in the second, and that gain is counted. One that runs out of steps may have up to 50 meV left. The size correction (after Kumagai and Oba) uses a static permittivity of 9.8 to 10.3 by axis. Of three sites it is on the one that is lowest at a charge of −1, by 0.05 and 0.06 eV in PBEsol. Its other charges were started only there, and on another site its levels may differ. Of the nine sites that Si has, only three were calculated.", "The exact exchange is cut off at 7.4 Å, the radius of a sphere of the supercell's volume, but the nearest images lie only 9.2 Å apart. A bond's or an ion's electrons spread over an Å or two, so they partly exchange with their own copies, which lowers the valence band, and can put a level in DD-RSH-CAM too high in the gap by perhaps 0.2 eV.", "The remaining notes are on the crystal's structure and ground state.", "The gap in r²SCAN is typically 20 to 30% too narrow, by our tests."], "caution": "Some of these results are doubtful; see the notes after them.", "structure": {"cell": {"a": 3.078, "c": 68.004}, "sites": [["Si", "3a", 0, 0, 0], ["Si", "3a", 0, 0, 0.0741], ["Si", "3a", 0, 0, 0.1482], ["Si", "3a", 0, 0, 0.2223], ["Si", "3a", 0, 0, 0.2963], ["Si", "3a", 0, 0, 0.4445], ["Si", "3a", 0, 0, 0.5926], ["Si", "3a", 0, 0, 0.7037], ["Si", "3a", 0, 0, 0.8519], ["C", "3a", 0, 0, 0.0278], ["C", "3a", 0, 0, 0.1019], ["C", "3a", 0, 0, 0.1759], ["C", "3a", 0, 0, 0.25], ["C", "3a", 0, 0, 0.3241], ["C", "3a", 0, 0, 0.4723], ["C", "3a", 0, 0, 0.6205], ["C", "3a", 0, 0, 0.7316], ["C", "3a", 0, 0, 0.8797]], "relaxed_in": "r²SCAN", "starting_structure": "a measured one from the Crystallography Open Database"}, "values": {"stable_charges": null, "transition_levels": null}, "ground_state": {"method": "r²SCAN", "program": "our DFT code", "energy_above_hull_meV_per_atom": 0, "magnetic_order": "none"}, "notes_on_the_results": {"notes": ["VASP then ran DD-RSH-CAM on three of the defect's structures and on the perfect cell, with the atoms held. Those are the states that were stable in r²SCAN or might become so, and the hybrid hasn't tested any other charge. The valence-band top is the perfect cell's highest level, moved by r²SCAN's step from its k-point to the true top, and the gap of 3.1 eV is DD-RSH-CAM's by our DFT code. DD-RSH-CAM's share of exact exchange falls from 100% at short range to 15% at long range, which is the inverse of the crystal's electronic permittivity, and is half way between at 0.3 Å.", "Its levels in DD-RSH-CAM aren't settled, since the exact exchange reaches too far for a supercell of this shape.", "Counting from the valence-band top, the study from r²SCAN's energies, in HSE06's gap of 2.9 eV, has (0/−1) at 0.53 eV. That puts (0/−1) 2.39 eV below HSE06's conduction-band bottom. That study's energy at a charge of 0 isn't plain r²SCAN's, whose self-interaction tends to spread a carrier. The trapped hole's energy is taken from its orbital, as calculated in the same structure without that carrier.", "These further numbers aren't settled. By DD-RSH-CAM's own states, at 0 and −1, (0/−1) lies 0.70 eV above the valence-band top."]}, "run_times": {"this_property": ["Our DFT code, r²SCAN DFPT permittivity and Born charges with their ground state (18 atoms, 64 k-points, further k-points of its own for the field's response): 14 s on 16 vCPUs (AMD EPYC).", "Our DFT code, RPA@r²SCAN dielectric matrix at one q-point with its ground state (18 atoms, 16 k-points, 776 empty bands, 150 eV screening cutoff): 15 s on 16 vCPUs (AMD EPYC).", "Our DFT code, DD-RSH-CAM single point (18 atoms, 64 k-points): 27 s on 16 vCPUs (Intel Xeon 6975P-C).", "Our DFT code, DD-RSH-CAM's screened stand-in single point with band energies (18 atoms, 64 k-points, bands at 2 k-points): 57 s on 16 vCPUs (Intel Xeon).", "Our DFT code, r²SCAN single point (18 atoms, 64 k-points): 4 s on 4 vCPUs (Intel Xeon 6975P-C).", "Our DFT code, HSE06 single point with band energies (18 atoms, 64 k-points, bands at 2 k-points): 58 s on 16 vCPUs (Intel Xeon).", "Our DFT code, r²SCAN single point with band energies (18 atoms, 100 k-points, bands at 4 k-points): 8 s on 4 vCPUs (AMD EPYC).", "Our DFT code, r²SCAN DFPT Γ-point phonons, permittivity and Born charges with their ground state (18 atoms, 64 k-points, further k-points of its own for the field's response): 91 s on 4 vCPUs (Intel Xeon 6975P-C).", "pydefect, finite-size charge corrections, 16 runs: 3 to 6 s each on 4 vCPUs (AMD EPYC), summing to 65 s.", "Its runs, timed or not, include those on the perfect crystal, and the semilocal search for the defect's structures."]}}